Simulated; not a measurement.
{"formula": "Ag4PbCl6", "space_group": "Cm", "property": "effective masses", "method": {"name": "r²SCAN+rVV10 without spin–orbit coupling or phonons, as the bare bands' conductivity masses, averaged over each edge's carriers at 300 K", "program": "The DFT code and BoltzTraP2 26.3.1", "known_error": "Without spin–orbit coupling, masses in compounds of Tl, Pb, Bi, Po or At can be far off, and in our tests on two lead chalcogenides were about four times the measured ones or more."}, "notes": ["A carrier's mass is the harmonic mean over directions.", "The distance to the next band is the least at one k-point, among the states within 0.1 eV of the edge.", "Spin–orbit coupling on its heavy atoms can change the masses markedly.", "Values are capped at 50 mₑ. A heavier mass is only rough, and the interpolation's noise can make it far too light.", "Coordinates of k are in the reciprocal axes of the conventional cell.", "The remaining notes are on the crystal's structure and ground state.", "r²SCAN+rVV10 puts Cu's and Ag's filled d levels too high, so such a compound's gap is typically 1 to 2 eV too narrow, and can close.", "With spin–orbit coupling a gap in r²SCAN+rVV10 is usually too narrow, so it needn't be nearer the real one than the gap without."], "caution": "Some of these results are doubtful; see the notes after them.", "values": {"electron_mass_mₑ": 0.41, "electron_masses_by_direction_mₑ": {"along b": 0.32, "at 3° from a": 0.33, "at 3° from the normal to the ab plane": 0.86}, "electron_density_of_states_mass_mₑ": 0.44, "effective_density_of_conduction_states_at_300_K_per_cm3": 7.3e+18, "conduction_bottom_at": "zone-boundary point k = (0, 0, 0.5)", "distance_to_the_next_conduction_band_eV": 0.96, "hole_mass_mₑ": 2.6, "hole_masses_by_direction_mₑ": {"along a": 0.9, "along b": 27, "normal to the ab plane": "over 50"}, "hole_density_of_states_mass_mₑ": 7.1, "effective_density_of_valence_states_at_300_K_per_cm3": 4.7e+20, "valence_top_at": "Γ", "distance_to_the_next_valence_band_eV": 0.03}, "structure": {"cell": {"a": 7.069, "b": 7.056, "c": 10.843, "beta": 109.41}, "sites": [["Ag", "2a", 0, 0, 0], ["Ag", "2a", 0.4462, 0, 0.9728], ["Ag", "4b", 0.3041, 0.2202, 0.6604], ["Pb", "2a", 0.6474, 0, 0.3111], ["Cl", "2a", 0.6057, 0, 0.7975], ["Cl", "2a", 1.068, 0, 0.7743], ["Cl", "4b", -0.0153, 0.2547, 0.4609], ["Cl", "4b", 0.3283, 0.2482, 0.117]], "relaxed_in": "r²SCAN+rVV10", "starting_structure": "a calculated one from the Alexandria database"}, "ground_state": {"method": "r²SCAN+rVV10", "program": "dft", "energy_above_hull_meV_per_atom": 67, "magnetic_order": "none"}, "notes_on_the_results": {"notes": ["The valence band comes within 0.02 eV of its top at the zone-boundary point k = (0, 0, 0.5) too.", "Holes, whose edge lies at Γ: 0.90 mₑ along a, 26.8 along b and 240 normal to the ab plane, with a harmonic mean of 2.60. Their band comes within 0.02 eV of that edge at the zone-boundary point k = (0, 0, 0.5), where the gap counts as direct. Their density-of-states mass, with all bands and valleys, is 7.05 mₑ. At the edge's own wavevector, the next band lies 0.22 eV lower. Among the states within 0.1 eV of the edge, that vertical distance falls to about 0.03 eV.", "With spin–orbit coupling the valence top is at a point near k = (0, 0.21, 0.21), so the holes' masses may differ from these.", "The remaining notes are on the crystal's structure and ground state.", "The crystal's relaxation moved far from the starting structure."]}, "run_times": {"this_property": ["r²SCAN+rVV10 single point with band energies, 6 runs (11 atoms, 48 k-points): from 13 s (bands at 60 k-points) to 44 s (bands at 320 k-points) on 16 vCPUs (Intel Xeon), summing to 3.1 min.", "r²SCAN+rVV10 single point with band energies (11 atoms, 48 k-points, bands at 1 k-point): 17 s on 4 vCPUs (Intel Xeon).", "BoltzTraP2, band interpolation and Boltzmann transport (11 atoms, 5 bands, 728 irreducible k-points): 43 s on 4 vCPUs (AMD EPYC).", "Together these used 53 vCPU-minutes."]}}